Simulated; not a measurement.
{"property": "adsorption energy beyond DFT", "adsorbate": "N", "adsorbate_name": "nitrogen atom", "adsorbate_formula": "N", "surface": "TiN(111), with a full layer of NH in the places of the next N", "series": ["Adsorption of single atoms on TiN(111), with a full layer of NH in the places of the next N, changing the element", "Adsorption of NHx on TiN(111), with a full layer of NH in the places of the next N, changing the number of H", "Adsorption of N on NHx-ended nitrides, changing the nitride", "Adsorption of N on TiN(111), changing how the surface is ended"], "definition": "The energy of the slab with one adsorbate, less those of the relaxed clean slab and the free adsorbate, so that a negative one means binding. It has no zero-point, thermal or spin–orbit term.", "slab": "The slab was cut from the bulk crystal, with 7 atomic layers, of which 4 are Ti. The lowest 3 are held at the bulk's places. A held layer of O covers its back. Its cell has 48 Ti, 48 N, 12 H and 12 O, and one adsorbate on one side, which is 1.08 per nm².", "structures": "A value beyond DFT is from single points on r²SCAN+rVV10's lattice and structures, and not at its own minimum. The structure with the adsorbate is the lowest found in which it stays whole, from poses that learned potentials proposed. It is bonded to 1 N and 3 Ti of the surface. Within the slab 2 Ti–N bonds opened.", "methods": {"RPA": "Exact exchange and the RPA's correlation on PBEsol's orbitals, with PAW, cutoffs of 570 eV for the orbitals and 200 eV for the response, and the DFT code's own corrections for that cutoff and for the mesh. It takes the whole slab, without spin, in a cell 24 Å high, with a shifted 2×2 mesh, and the free adsorbate in a box, spin-polarised, with 3 unpaired electrons. The slab has Fermi–Dirac smearing of 0.1 eV.", "the functionals": "Plane-wave PAW DFT, with a dipole correction and Gaussian smearing of 0.2 eV, extrapolated to none. r²SCAN+rVV10 relaxed the slabs at a cutoff of 570 eV with a shifted 2×2 mesh, and their energies are single points with a shifted 3×3 mesh. rev-vdW-DF2, vdW-DF2 and RPBE each relaxed the lowest structure and its references again, with no search of its own (so a looser form may be lower in it) and with the slab scaled to its own lattice, at 510 eV (570 for vdW-DF2). The free adsorbate is in a box, at Γ with 0.01 eV of smearing. The DFT code's cutoffs are the middle of a smooth edge, and its single points have its search for lower electronic states. The slab's runs have no spin, and that with the adsorbate was tested for a magnetic state."}, "known_errors": {"beyond DFT": "This sort of face and adsorbate is unchecked against measurements. In tests of convergence alone, a finer mesh or a higher response cutoff moved the RPA by 0.01 eV (1%) on average.", "the functionals": "This sort of face wasn't checked against measurements. On others r²SCAN+rVV10 mostly bound small adsorbates too strongly, with mean errors of 23% for atoms, radicals and CO on bare metals, 31% for other molecules there and 41% on bare conducting compounds. Against the RPA on its own structures, on Cu, Ru, Mo and TiN, r²SCAN+rVV10 bound molecules more strongly by 0.42 eV on average (44%, in 38 cases), and atoms and radicals by 0.45 eV (12%, in 17). rev-vdW-DF2 did so by 21% and 13%. In 70 random cases, two searches that were at least as thorough as this one differed by over 0.05 eV in five (by up to 1.2 eV, or about 50%), and in a sixth only one of them found a minimum with the molecule whole. So a lower structure is missed in a few per cent or more. In 25 cases, 1.3 to 2 times the area moved the energy by 0.02 eV on average (1%), and 0.19 at most. On ten metallic faces two more held layers moved CO's and O's energies by 0.06 eV on average (2%), and by 0.13 at most."}, "notes": ["The full, ordered layer is an idealised ending."], "adsorption_energy_eV": {"RPA": -3.06, "r²SCAN+rVV10": -3.37, "rev-vdW-DF2": -3.77, "vdW-DF2": -3.47, "RPBE": -3.35}, "agreement": "All the methods agree on the sign.", "structure": {"about": "In Å, from the slab's nearest atom, with z along the outward normal.", "cell_ang": [[10.347, 0.0, 0.0], [-5.174, 8.961, 0.0], [0.0, 0.0, 27.0]], "adsorbate": ["N -0.42 0.75 -1.05"], "nearest_atoms_of_the_slab": ["N 0.00 0.00 0.00", "H 0.84 0.46 0.38", "Ti -2.03 0.64 -2.21", "Ti 0.51 -0.82 -1.91", "Ti 0.52 2.14 -2.21", "N -1.19 2.12 -3.42", "N -2.93 2.15 -1.13", "N -0.34 3.65 -1.12", "H -2.85 2.07 -0.12", "N -2.90 -0.86 -1.12", "N -1.17 -0.86 -3.41", "N 1.39 0.61 -3.40", "H -0.33 3.57 -0.11", "H -2.76 -0.83 -0.12", "N 2.24 2.12 -1.11", "H 2.27 2.15 -0.10", "N -0.37 -2.43 -1.11", "N 2.35 -0.87 -1.10", "H -0.43 -2.32 -0.10", "H 2.43 -0.88 -0.09", "Ti -2.06 3.64 -2.18", "Ti -0.31 0.62 -4.63", "Ti -2.06 -2.36 -2.21", "Ti 3.13 0.65 -2.20"]}, "run_times": ["the RPA on PBEsol's orbitals, in the DFT code, 2 runs (120 to 121 atoms): 162 to 178 s each on one H200.", "the RPA on PBEsol's orbitals, for the free adsorbate, in the DFT code (1 atoms): 12 s on one H200."]}